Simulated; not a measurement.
{"material": "amorphous SiO₂/largely crystalline HfO₂ with an oxide layer of 50% Ac and 50% Ge", "family": "dipole layers between amorphous silica and largely crystalline hafnia", "design": {"dopant": "Ge", "codopant": "Ac", "share": 50}, "added_cations_1e14_per_cm2": {"Ac": 3.63, "Ge": 3.63}, "method": "Learned potentials made this structure. NEP89 quenched the two films, and PET-MAD relaxed them, and then, with every mass set to 25 u, melted the middle of the stack at 5000 K, held it at 3200 K for 4.5 ps, cooled it to 1400 K in 9 ps and then to 100 K, and relaxed it. r²SCAN at 500 eV (PAW, Γ point, dipole correction) then relaxed it for up to 12 steps, towards 0.12 eV/Å. Atoms tagged 0 stayed where the potentials put them, and those tagged 2 moved as one body. The undoped stacks' and crystalline oxides' values were calculated beforehand in the DFT code, with the same PAW files. A threshold shift is the vacuum step of a blank, which is the same stack with a layer of HfO₂, less this stack's.", "check_against_measurements": "This method missed its check: for six elements, differences between mean shifts were 0.32 V off, where 0.25 was allowed and predicting no change gives 0.44. That supports a large change's direction, and not its size. The other quantities are unchecked. No measured shift was compared for Ac. No measured shift was compared for Ge.", "limits": "There is no silicon channel, gate metal or fixed charge, and the layer was put at the interface by hand. The potentials have no explicit long-range electrostatics. PET-MAD's energies favour large dipoles more than r²SCAN's do, so it probably exaggerates differences between layers. The slab's free faces can set its gap. The melt's height is fixed by an assumed volume for each oxide, which the added thickness mostly repeats.", "note": "This is one small glass. Its step scatters from glass to glass by 0.6 to 1.2 V, depending on the layer, so only the mean of many is a prediction. A state's shares are as the DFT code divides it among the atoms, and another division would give other shares.", "zero_of_the_shifts": "The blank only adds HfO₂ to HfO₂, which should shift nothing, yet its vacuum step lies 0.26 ± 0.05 V from that of the stack with no layer, for an unknown cause. So the zero of these shifts is unsure by about that much, and those from the blank were mostly more negative than the measured ones.", "threshold_shift_of_all_cells_V": {"mean": -0.442, "standard_error": 0.082, "cells": 124, "mean_from_the_stack_with_no_layer": -0.177}, "r2SCAN": {"vacuum_step_hafnia_less_silica_eV": -1.675, "slab_gap_eV": 4.112, "highest_filled_state_shares": {"O": 0.96, "Si": 0.02, "Hf": 0.01, "Ac": 0.01, "Ge": 0.0}, "lowest_empty_state_shares": {"O": 0.4, "Si": 0.0, "Hf": 0.6, "Ac": 0.0, "Ge": 0.0}, "threshold_shift_V": 0.175, "largest_force_left_eV_per_angstrom": 0.082, "dopants": {"Ac": {"effective_coordination_number": 6.16, "oxygen_bond_angstrom": 2.543, "share_of_its_oxygens_on_Si": 0.32, "share_of_its_oxygens_on_Hf": 0.76}, "Ge": {"effective_coordination_number": 4.27, "oxygen_bond_angstrom": 1.775, "share_of_its_oxygens_on_Si": 0.24, "share_of_its_oxygens_on_Hf": 0.82}}, "Si_O_Si_bridges": 43, "oxygens_on_one_Si": 10, "O_O_bonds": 0}, "structure_from_the_learned_potentials": {"cell_angstrom": [10.5, 10.5, 30.0], "elements": "O Si O O O O Si O O O Si O O O Si O O Si O Si O Si O O O Si O Si Si O Si Si O O O O Si O O O O O Si O O O O O Si Si Si Si O O O O O O O O Si O O Si Si Si O O Si O Si O O Hf O Hf Hf Hf Hf O Hf O Hf Hf O O Hf O Hf O Hf O Hf O O Hf O O O Hf O Hf O O O O O O O O O O Hf O O O O O O O O O O O Hf Hf Hf O Hf O O Hf O O O O Hf O Hf O Hf O O O Ac O O O O O Ge O Ac O O O O Ge Ge O Ac O Ge O Ac O", "tags": "0101000010011010010001010111010000100011110111101101010110111110100100111122112212211212121122221111122122211221212221111222122111121211122221211111111111111111111111", "positions_angstrom": [[2.121, 7.28, 5.448], [6.304, 8.44, 10.198], [10.264, 1.556, 8.183], [6.727, 3.835, 13.237], [2.691, 8.242, 7.938], [8.355, 8.876, 7.003], [4.831, 10.38, 6.332], [0.05, 10.174, 6.222], [6.016, 8.28, 15.584], [6.27, 8.581, 8.571], [0.687, 0.964, 6.96], [1.591, 1.024, 12.162], [1.338, 2.632, 10.229], [10.127, 7.461, 5.819], [2.351, 8.15, 13.353], [0.096, 8.623, 8.235], [5.405, 4.219, 6.598], [4.746, 5.852, 10.286], [1.073, 3.748, 7.788], [0.381, 2.865, 8.942], [3.674, 9.359, 5.754], [9.658, 4.319, 10.946], [3.021, 3.514, 5.925], [9.45, 7.01, 12.878], [0.8, 4.905, 5.464], [6.803, 5.285, 13.998], [7.892, 5.052, 15.149], [5.577, 3.482, 12.115], [0.868, 6.426, 6.032], [5.109, 7.398, 10.634], [1.425, 3.586, 6.213], [3.498, 0.993, 8.555], [4.831, 1.484, 5.858], [4.603, 10.494, 7.924], [6.048, 9.909, 10.85], [6.742, 6.724, 6.841], [9.913, 8.779, 6.773], [4.023, 2.496, 8.157], [3.223, 0.543, 10.099], [0.535, 5.172, 11.084], [9.706, 9.778, 18.82], [8.402, 5.248, 11.262], [6.857, 8.356, 7.085], [3.16, 5.608, 10.577], [1.895, 6.74, 12.658], [9.585, 3.714, 9.459], [7.687, 7.798, 10.82], [1.055, 6.288, 7.651], [1.752, 6.214, 11.116], [8.188, 6.739, 11.96], [1.317, 7.613, 8.541], [0.081, 9.585, 15.218], [0.813, 2.128, 5.81], [2.571, 9.164, 12.118], [2.126, 0.716, 7.702], [4.258, 0.512, 12.482], [5.966, 2.093, 11.39], [6.137, 9.443, 6.089], [6.805, 0.413, 13.231], [1.379, 7.424, 10.124], [2.906, 0.192, 11.663], [4.209, 3.429, 12.942], [5.53, 4.752, 11.156], [5.452, 5.758, 7.211], [5.821, 0.548, 11.995], [3.242, 7.932, 6.42], [4.287, 6.706, 6.605], [3.656, 7.843, 14.265], [4.372, 2.923, 6.614], [5.309, 5.519, 8.818], [0.97, 2.481, 11.826], [1.151, 8.57, 14.376], [4.221, 4.039, 17.358], [6.138, 4.406, 16.681], [2.651, 3.406, 22.531], [4.401, 4.82, 23.017], [2.137, 3.996, 16.799], [9.542, 8.598, 20.434], [4.401, 10.068, 23.03], [6.155, 5.932, 22.736], [6.18, 8.701, 20.377], [9.65, 3.402, 22.535], [0.901, 4.818, 23.017], [8.124, 5.794, 19.143], [6.189, 1.323, 18.51], [2.651, 0.68, 22.734], [2.819, 8.797, 20.302], [4.4, 8.694, 24.502], [4.085, 5.819, 18.966], [7.897, 3.445, 24.489], [7.634, 8.555, 16.646], [0.871, 10.157, 16.514], [9.652, 2.152, 24.118], [2.65, 8.654, 22.547], [4.398, 3.448, 24.487], [0.902, 10.066, 23.03], [9.972, 4.345, 18.835], [4.626, 7.51, 19.921], [9.592, 1.704, 17.807], [9.741, 3.126, 20.544], [9.872, 2.958, 11.916], [7.903, 4.818, 23.02], [0.901, 6.252, 24.547], [6.081, 5.23, 18.774], [4.402, 1.009, 24.547], [6.148, 3.408, 22.533], [6.149, 8.656, 22.547], [0.853, 4.66, 20.881], [0.855, 1.938, 20.208], [0.902, 1.008, 24.548], [0.904, 3.447, 24.487], [4.165, 6.73, 17.076], [2.651, 7.399, 24.126], [4.163, 4.641, 20.763], [7.907, 6.252, 24.55], [9.651, 0.675, 22.739], [6.153, 0.68, 22.736], [7.851, 0.084, 16.565], [3.867, 2.075, 19.656], [1.56, 3.512, 12.909], [8.026, 6.758, 17.412], [9.652, 5.93, 22.732], [9.649, 8.652, 22.545], [4.401, 6.253, 24.546], [7.966, 0.492, 18.612], [7.9, 10.066, 23.032], [6.152, 2.156, 24.117], [8.094, 4.53, 20.823], [2.512, 3.176, 20.434], [7.901, 9.878, 20.849], [2.372, 5.012, 14.977], [2.652, 2.157, 24.116], [2.243, 6.95, 19.552], [2.65, 5.932, 22.731], [10.468, 3.692, 15.976], [0.904, 9.406, 20.868], [0.891, 0.5, 18.3], [7.902, 1.007, 24.552], [9.653, 7.398, 24.126], [0.901, 8.694, 24.502], [6.153, 7.401, 24.128], [4.494, 9.858, 20.916], [7.896, 8.692, 24.503], [7.863, 3.903, 17.681], [4.222, 1.29, 17.269], [2.332, 4.529, 18.877], [9.474, 8.423, 15.676], [6.843, 9.161, 18.493], [2.956, 2.528, 15.384], [6.906, 6.515, 12.985], [2.888, 3.599, 14.028], [8.3, 1.888, 20.112], [6.062, 2.984, 20.178], [0.994, 5.777, 17.275], [9.931, 0.236, 14.349], [5.423, 5.562, 14.939], [2.604, 10.024, 18.75], [4.684, 7.181, 15.497], [0.932, 5.781, 19.108], [7.701, 7.317, 20.385], [8.088, 1.617, 14.647], [6.086, 2.652, 15.955], [9.51, 3.385, 17.369], [1.85, 2.174, 17.675], [10.348, 6.156, 14.903], [10.019, 6.796, 19.564]]}, "structure_after_r2SCAN": {"cell_angstrom": [10.5, 10.5, 30.0], "elements": "O Si O O O O Si O O O Si O O O Si O O Si O Si O Si O O O Si O Si Si O Si Si O O O O Si O O O O O Si O O O O O Si Si Si Si O O O O O O O O Si O O Si Si Si O O Si O Si O O Hf O Hf Hf Hf Hf O Hf O Hf Hf O O Hf O Hf O Hf O Hf O O Hf O O O Hf O Hf O O O O O O O O O O Hf O O O O O O O O O O O Hf Hf Hf O Hf O O Hf O O O O Hf O Hf O Hf O O O Ac O O O O O Ge O Ac O O O O Ge Ge O Ac O Ge O Ac O", "tags": "0101000010011010010001010111010000100011110111101101010110111110100100111122112212211212121122221111122122211221212221111222122111121211122221211111111111111111111111", "positions_angstrom": [[2.121, 7.28, 5.448], [6.386, 8.471, 10.196], [10.264, 1.556, 8.183], [6.912, 3.873, 13.144], [2.691, 8.242, 7.938], [8.355, 8.876, 7.003], [4.831, 10.38, 6.332], [0.05, 10.174, 6.222], [6.339, 8.27, 15.504], [6.27, 8.581, 8.571], [0.687, 0.964, 6.96], [1.736, 1.052, 12.168], [1.37, 2.61, 10.205], [10.127, 7.461, 5.819], [2.604, 8.195, 13.293], [0.096, 8.623, 8.235], [5.405, 4.219, 6.598], [4.833, 5.892, 10.299], [1.073, 3.748, 7.788], [0.381, 2.865, 8.942], [3.674, 9.359, 5.754], [9.777, 4.349, 10.98], [3.021, 3.514, 5.925], [9.609, 7.152, 12.825], [0.8, 4.905, 5.464], [7.011, 5.326, 13.9], [8.126, 5.071, 15.028], [5.75, 3.513, 12.036], [0.868, 6.426, 6.032], [5.206, 7.428, 10.655], [1.425, 3.586, 6.213], [3.498, 0.993, 8.555], [4.831, 1.484, 5.858], [4.603, 10.494, 7.924], [6.149, 9.942, 10.832], [6.742, 6.724, 6.841], [9.913, 8.779, 6.773], [4.023, 2.496, 8.157], [3.302, 0.583, 10.098], [0.673, 5.164, 11.087], [10.101, 9.94, 18.727], [8.558, 5.325, 11.271], [6.857, 8.356, 7.085], [3.256, 5.644, 10.598], [2.03, 6.803, 12.648], [9.622, 3.723, 9.506], [7.801, 7.847, 10.753], [1.055, 6.288, 7.651], [1.849, 6.251, 11.125], [8.352, 6.841, 11.923], [1.317, 7.613, 8.541], [0.449, 9.755, 15.16], [0.813, 2.128, 5.81], [2.782, 9.184, 12.036], [2.126, 0.716, 7.702], [4.405, 0.581, 12.469], [6.109, 2.126, 11.298], [6.137, 9.443, 6.089], [6.975, 0.498, 13.18], [1.411, 7.428, 10.12], [3.052, 0.237, 11.663], [4.376, 3.432, 12.84], [5.684, 4.816, 11.127], [5.452, 5.758, 7.211], [5.968, 0.604, 11.964], [3.242, 7.932, 6.42], [4.287, 6.706, 6.605], [3.974, 7.884, 14.109], [4.372, 2.923, 6.614], [5.309, 5.519, 8.818], [1.104, 2.499, 11.826], [1.49, 8.693, 14.357], [4.612, 4.176, 17.295], [6.516, 4.496, 16.585], [3.063, 3.567, 22.418], [4.814, 4.981, 22.904], [2.513, 4.166, 16.725], [9.944, 8.764, 20.326], [4.813, 10.228, 22.917], [6.568, 6.093, 22.624], [6.585, 8.855, 20.269], [10.062, 3.563, 22.422], [1.313, 4.979, 22.904], [8.529, 5.968, 19.017], [6.545, 1.37, 18.481], [3.063, 0.841, 22.621], [3.23, 8.971, 20.186], [4.812, 8.854, 24.389], [4.478, 5.988, 18.862], [8.31, 3.606, 24.377], [7.966, 8.67, 16.531], [1.277, 10.308, 16.441], [10.064, 2.312, 24.006], [3.063, 8.815, 22.434], [4.81, 3.609, 24.375], [1.314, 10.227, 22.917], [10.359, 4.498, 18.731], [5.026, 7.701, 19.774], [9.957, 1.825, 17.634], [10.129, 3.29, 20.436], [10.004, 2.995, 11.967], [8.315, 4.979, 22.907], [1.313, 6.413, 24.435], [6.483, 5.465, 18.637], [4.814, 1.17, 24.434], [6.561, 3.569, 22.42], [6.561, 8.816, 22.434], [1.248, 4.849, 20.769], [1.242, 2.112, 20.137], [1.314, 1.169, 24.436], [1.316, 3.608, 24.375], [4.389, 6.872, 16.969], [3.064, 7.56, 24.013], [4.566, 4.817, 20.662], [8.319, 6.413, 24.438], [10.063, 0.836, 22.626], [6.566, 0.841, 22.624], [8.161, 0.195, 16.439], [4.259, 2.233, 19.577], [1.741, 3.54, 12.87], [8.53, 6.865, 17.233], [10.065, 6.091, 22.62], [10.062, 8.812, 22.433], [4.814, 6.414, 24.433], [8.342, 0.628, 18.46], [8.312, 10.226, 22.919], [6.564, 2.317, 24.005], [8.504, 4.705, 20.715], [2.912, 3.333, 20.314], [8.304, 10.03, 20.75], [2.679, 5.143, 14.873], [3.064, 2.318, 24.003], [2.646, 7.12, 19.489], [3.062, 6.093, 22.619], [10.81, 3.876, 15.904], [1.31, 9.583, 20.76], [1.265, 0.664, 18.22], [8.314, 1.168, 24.439], [10.065, 7.559, 24.013], [1.314, 8.854, 24.389], [6.565, 7.562, 24.015], [4.898, 10.007, 20.822], [8.309, 8.853, 24.391], [8.223, 4.023, 17.637], [4.578, 1.396, 17.162], [2.733, 4.708, 18.785], [9.822, 8.627, 15.62], [7.287, 9.238, 18.385], [3.242, 2.668, 15.329], [7.066, 6.588, 12.932], [3.094, 3.694, 13.948], [8.724, 2.051, 19.946], [6.478, 3.174, 20.03], [1.379, 5.957, 17.209], [10.322, 0.409, 14.284], [5.66, 5.594, 14.869], [2.994, 10.192, 18.639], [4.957, 7.226, 15.384], [1.336, 5.956, 19.031], [8.099, 7.473, 20.275], [8.408, 1.758, 14.474], [6.466, 2.733, 15.911], [9.876, 3.524, 17.294], [2.203, 2.359, 17.636], [10.593, 6.334, 14.934], [10.417, 6.968, 19.47]]}, "run_times": ["melt and quench of 2 cells with the learned potential PET-MAD, 64 runs (166 atoms): 2,563 to 6,130 s each on 4 vCPUs (AMD EPYC, Intel Xeon).", "r²SCAN relaxation, 128 runs (166 atoms): 280 to 3,673 s each on 16 vCPUs (AMD EPYC, Intel Xeon).", "HSE06 single point, 4 runs (166 atoms): 729 to 1,142 s each on 16 vCPUs (AMD EPYC)."]}